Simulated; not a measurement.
{"formula": "Y(CO3)2", "space_group": "I-42d", "property": "magnetic ground state among collinear orders", "method": {"name": "r²SCAN", "program": "dft", "known_error": "On oxides and halides that come out as metals without a U in our tests, it told rightly whether a magnet has a net moment or is an antiferromagnet in 25 of 44, and gave moments to 32 of 38 that have no magnetic order. Its competing phases and elements may have used one too. Put on one zero, their energies agreed within 0.13 meV per atom in nine of ten, but about one magnetic run in fifty ended in another state."}, "notes": ["The moments are spins alone, and a site's is that within a sphere whose radius is about 0.4 of its atom's shortest bond.", "A label such as O1 counts that element's sites, in the structure's order.", "Without a U, r²SCAN can turn an insulating oxide or halide with moments into a metal.", "r²SCAN can give a metal moments that are too large, or that the real one lacks, and can choose the wrong order."], "caution": "Some of these results are doubtful; see the notes after them.", "values": {"magnetic_order": "ferromagnetic", "kind_of_order_is_decided_in_this_method": false, "net_moment_μB_per_formula_unit": 1.0, "magnetisation_T": 0.11, "site_moments_μB": {"O1": 0.05, "O2": 0.13}, "spin_polarisation_at_fermi_level_percent": -100, "whole_band_gap_of_the_insulating_spin_eV": 6.23, "list_of_orders": [{"order": "parallel spins", "energy_meV_per_magnetic_atom": 0}, {"order": "parallel spins with another filling of the orbitals", "energy_meV_per_magnetic_atom": 7.5}, {"order": "no moments", "energy_meV_per_magnetic_atom": 43}]}, "structure": {"cell": {"a": 7.811, "c": 6.809}, "sites": [["Y", "4a", 0, 0, 0], ["C", "8d", 0.3127, 0.25, 0.125], ["O", "8d", 0.1482, 0.25, 0.125], ["O", "16e", 0.1058, 0.1436, 0.7291]], "relaxed_in": "r²SCAN", "starting_structure": "a calculated one from the Alexandria database"}, "ground_state": {"method": "r²SCAN", "program": "dft", "energy_above_hull_meV_per_atom": 128}, "notes_on_the_results": {"notes": ["By their coarse meshes of k-points, the list's energies can be several meV off.", "The polarisation is averaged over about 0.1 eV, and is negative since it favours the minority spin.", "The magnetic order is undecided, since a rougher run with opposed spins, which are slight within the atomic spheres, ended near or below parallel spins and wasn't followed up. The values are for the lowest of the other states.", "No state is clearly lower than this one, of those found from eight collinear starts. The list's distances and energies, per magnetic atom, are from rougher runs with fewer k-points, on the structure relaxed from parallel spins. With the two compared states relaxed and with the full k-points, the best other state lies 42 meV per magnetic atom higher. One rougher run, whose opposed spins are slight within the atomic spheres, ended 2.4 meV per magnetic atom above parallel spins, and isn't counted among the other states. So their lead may be smaller. The atoms that count as magnetic here are 2/3 of the O.", "It is a half-metal, with its gap in the majority spin."]}}